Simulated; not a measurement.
{"formula": "Cd2GeCl6", "space_group": "P-31m", "property": "one free layer's structure and bands, and the energy to peel it off the crystal", "method": {"name": "r²SCAN+rVV10, with HSE06 for the gap that is marked so", "program": "dft", "known_error": "In our tests its exfoliation energies lay within the wide scatter of measurements for three crystals and 35% under the one measurement for a fourth, the gaps of 11 monolayers were on average a fifth narrower than tunnelling spectra give on a substrate (which itself narrows them), and the ionisation energies of three dichalcogenides were within 0.15 eV of the usual values on a substrate, so that with the narrow gaps their affinities came out 0.4 to 0.6 eV too large, while wide-gap BN's ionisation energy was 1.5 eV too small. Those tests were all without HSE06."}, "notes": ["The layer's values leave out spin–orbit coupling.", "The shortest contact between the crystal's layers is Cl–Cl.", "The layer was relaxed with about 14 Å of vacuum between its images, keeping its symmetry, and wasn't tested for distortions or unstable vibrations. Its cell is converged to about 0.3% by its stress, with any steps made between relaxations in fixed cells.", "The space group and the ground state are the bulk crystal's, as are the sizes of the errors in the later notes, though their warnings about the method hold for the layer too.", "The remaining notes are on the crystal's structure and ground state.", "The gap of a halide in r²SCAN+rVV10 is typically 25 to 35% too narrow, by our tests."], "caution": "Some of these results are doubtful; see the notes after them.", "values": {"exfoliation_energy_meV_per_Å2": 11.7, "exfoliation_energy_meV_per_atom": 50, "exfoliation_energy_from_a_better_stacking_meV_per_Å2": 12.0, "layer_band_gap_eV": 3.99, "layer_gap_is_direct": null, "layer_least_direct_gap_eV": 4.03, "layer_least_direct_gap_at": "Γ", "layer_band_gap_hse06_eV": 4.63, "layer_ionisation_energy_eV": 7.26, "layer_electron_affinity_eV": 3.27, "layer_magnetic_order": "none", "layer_thickness_between_outermost_nuclei_Å": 2.91, "layer_strain_when_freed_percent": -0.2, "layer_spacing_in_the_crystal_Å": 5.84, "shortest_contact_between_layers_Å": 3.65}, "structure": {"free_layer": {"layer_group_in_its_standard_setting": "p-31m", "cell": {"a": 6.656, "b": 6.656, "gamma": 120.0}, "columns": ["element", "x", "y", "height_Å"], "atoms": [["Cd", 0.3333, 0.6667, 0.0], ["Cd", 0.6667, 0.3333, 0.0], ["Ge", 0.0, 0.0, 0.0], ["Cl", 0.0, 0.3383, -1.456], ["Cl", 0.3383, 0.0, -1.456], ["Cl", 0.6617, 0.6617, -1.456], ["Cl", 0.0, 0.6617, 1.456], ["Cl", 0.3383, 0.3383, 1.456], ["Cl", 0.6617, 0.0, 1.456]], "relaxed_in": "r²SCAN+rVV10"}, "bulk_crystal": {"cell": {"a": 6.668, "c": 5.838}, "sites": [["Cd", "2c", "1/3", "2/3", 0], ["Ge", "1a", 0, 0, 0], ["Cl", "6k", 0.338, 0, 0.248]], "relaxed_in": "r²SCAN+rVV10", "starting_structure": "a calculated one from the Alexandria database"}}, "ground_state": {"method": "r²SCAN+rVV10", "program": "dft", "energy_above_hull_meV_per_atom": 36, "magnetic_order": "none"}, "notes_on_the_results": {"notes": ["By an estimate from runs of rigid layers, the crystal would gain 0.3 meV/Å² by sliding its layers to another stacking.", "The layer's gap comes out indirect, with its valence top at a point 0.4 of the way from Γ to M and its conduction bottom at Γ, but by under 0.1 eV, too little for the method to settle.", "In HSE06, by the DFT code, at the same positions and without spin–orbit coupling, the layer's gap is 4.63 eV, direct or nearly so. The crystal's gap in HSE06 is 4.00 eV."]}, "run_times": {"this_property": ["r²SCAN+rVV10 single point, 7 runs (9 atoms): from 7 s to 15 s (both of those: 80 k-points) on 4 vCPUs (Intel Xeon), summing to 66 s.", "r²SCAN+rVV10 relaxation in a fixed cell, 3 runs (9 atoms, 16 k-points, cell with vacuum): from 10 s to 30 s (both of those: 3 steps) on 4 vCPUs (Intel Xeon), summing to 64 s.", "r²SCAN+rVV10 single point with band energies, 2 runs (9 atoms, 16 k-points, cell with vacuum): 15 s (bands at 18 k-points) and 24 s (bands at 22 k-points) on 4 vCPUs (Intel Xeon).", "HSE06 single point with band energies, 2 runs (9 atoms): 13 s (36 k-points, bands at 1 k-point) and 39 s (12 k-points, bands at 2 k-points, cell with vacuum) on 16 vCPUs (Intel Xeon).", "Together these used 25 vCPU-minutes."]}}